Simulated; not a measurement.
{"formula": "C7H5AlCl2O2", "space_group": "P-1", "property": "refractive index and optical absorption", "method": {"name": "r²SCAN+rVV10 by independent particles, moved to HSE06's gap, without excitons, local fields, phonons or spin–orbit coupling", "program": "dft", "known_error": "In our tests on three crystals of molecules or rare-gas atoms the refractive index was 6 to 9% too high, partly because their relaxed cells are denser than the measured ones."}, "notes": ["Local fields, which are strong in a molecule or a molecular ion, would lower the index most along its bonds, and can halve the birefringence, though they hardly changed a carbonate's.", "The onsets rest on HSE06's gap, which is too narrow in such crystals, and leave out excitons, which lower a real edge and so take back much of that error, or reverse it. In our two tests, that gap lay 0.3 and 0.4 eV above the measured edge of absorption.", "Coordinates of k are in the reciprocal axes of the conventional cell.", "The remaining notes are on the crystal's structure and ground state.", "In a crystal of molecules, the gap in r²SCAN+rVV10 was typically 35 to 45% narrower than by G₀W₀ in our tests."], "structure": {"cell": {"a": 7.18, "b": 8.484, "c": 8.622, "alpha": 111.07, "beta": 111.26, "gamma": 96.46}, "sites": [["Al", "2i", 0.048, 0.2712, 0.1293], ["H", "2i", 0.2303, 0.7475, 0.37], ["H", "2i", 0.2057, 0.2843, 0.5374], ["H", "2i", 0.4043, 0.8024, 0.6973], ["H", "2i", 0.3843, 0.3399, 0.8651], ["H", "2i", 0.4831, 0.1019, 0.9449], ["C", "2i", 0.1036, 0.9796, 0.2413], ["C", "2i", 0.2079, 0.0126, 0.4341], ["C", "2i", 0.264, 0.8763, 0.4788], ["C", "2i", 0.2507, 0.18, 0.5732], ["C", "2i", 0.3621, 0.908, 0.6624], ["C", "2i", 0.3501, 0.2109, 0.7564], ["C", "2i", 0.4052, 0.0751, 0.8006], ["O", "2i", 0.0703, 0.8278, 0.1168], ["O", "2i", 0.0447, 0.1006, 0.1992], ["Cl", "2i", 0.1406, 0.5781, 0.7863], ["Cl", "2i", 0.3583, 0.4147, 0.2276]], "relaxed_in": "r²SCAN+rVV10", "starting_structure": "a measured one from the Crystallography Open Database"}, "values": {"refractive_index_at_long_wavelengths": 1.72, "electronic_permittivity": 2.97, "refractive_index_at_589_nm": 1.77, "refractive_index_at_589_nm_by_polarisation": {"at 20° from a": 1.56, "at 19° from b": 1.82, "at 29° from c": 1.91}, "birefringence_at_long_wavelengths": 0.294, "birefringence_at_589_nm": 0.35, "abbe_number": 20, "onset_of_direct_absorption_at_1_per_μm_eV": 4.13, "onset_above_band_gap_eV": 0.04, "onset_of_direct_absorption_at_10_per_μm_eV": 4.15, "direct_absorption_at_589_nm_per_μm": 0, "efficiency_of_an_ideal_solar_cell_0.5_μm_thick_by_direct_absorption_percent": 0.0}, "ground_state": {"method": "r²SCAN+rVV10", "program": "dft", "energy_above_hull_meV_per_atom": 166, "magnetic_order": "none"}, "notes_on_the_results": {"notes": ["Every transition is moved up by 0.73 eV, which makes the least direct gap 4.13 eV, as in HSE06. The band gap in HSE06 is 4.09 eV, and without phonons nothing is absorbed between the two.", "The transition across r²SCAN+rVV10's least direct gap, at a point near k = (−0.24, 0.06, 0.59), is weak: its Kane energy 2|p|²/m is 0.14 eV, as a mean over polarisations. The first transition at that point whose mean Kane energy is 1 eV or more lies 0.48 eV higher. But absorption is strong just above that gap, so the transition across the least direct gap doesn't describe the edge.", "Some polarisation reaches 1 per μm at 4.13 eV, and at 4.32 eV all of them do, a spread of 0.19 eV. The first polarisation lies at 36° from b and the last at 33° from a, 87° apart.", "Up to 11 eV, the mean ε₂, smoothed by 0.1 eV, has peaks of 4.2 at 4.8 eV, 2.1 at 5.9 eV, 3.7 at 6.5 eV and 1.9 at 7.2 eV."]}, "run_times": {"this_property": ["HSE06 single point with band energies (34 atoms, 18 k-points, bands at 11 k-points): 29 s on 16 vCPUs (AMD EPYC).", "r²SCAN+rVV10 single point with independent-particle optics (34 atoms, 45 k-points, 159 bands, k·p interpolation between the k-points): 33 s on 16 vCPUs (AMD EPYC).", "r²SCAN+rVV10 single point with independent-particle optics (34 atoms, 45 k-points, 1 k-point for the optics, 52 empty bands): 29 s on 16 vCPUs (AMD EPYC).", "Together these used 24 vCPU-minutes."]}}